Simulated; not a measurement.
{"formula": "CuCo2F9", "space_group": "C2", "property": "magnetic ordering temperature, exchange couplings and magnons", "method": {"name": "r²SCAN+U (U = 3 eV on Cu and 2.3 eV on Co) fit to collinear orders' energies, with a classical Monte Carlo", "program": "The DFT code and UppASD 6.0.2", "known_error": "On oxides and fluorides with a U it was mostly too low, and came within a quarter of the measured ordering temperature for 7 of 9 in our first test but only 1 of 11 in a second, where it gave 0.1 to 2 times the measured one, and it was far too high for a ferromagnetic iodide."}, "notes": ["The couplings are from the energies of collinear orders, with the relaxed crystal held. 23 runs were made, in cells of up to 48 atoms. The k-meshes have 16 to 30 points.", "The Curie–Weiss temperature is much rougher than an ordering temperature, and can have the wrong sign where couplings compete.", "With a U the couplings and magnons may still be too strong. Classical spins order too low, which can hide that in the temperature.", "The remaining notes are on the crystal's structure and ground state.", "In our tests on five chlorides and bromides, the gap in r²SCAN with a U was up to 1.5 eV too narrow. We have tested no fluoride, whose gap may be several eV too narrow.", "r²SCAN+U can choose the wrong magnetic order, or give one to a crystal that really has none.", "Where Cu is beyond divalent, the gap and the moments can be false: r²SCAN with a U gave both to LaCuO₃, whose films are paramagnetic metals (Wang et al., arXiv:2504.07369, 2025).", "With a U, an order of the d orbitals can distort a crystal far more than it really does."], "structure": {"cell": {"a": 9.274, "b": 5.334, "c": 6.534, "beta": 90.36}, "sites": [["Cu", "2a", 0, 0, 0], ["Co", "4c", 0.1668, 0.5037, 0.3307], ["F", "2b", 0, 0.5158, 0.5], ["F", "4c", 0.0852, 0.2422, 0.1675], ["F", "4c", 0.0869, 0.7427, 0.1613], ["F", "4c", 0.1622, 0.9957, 0.8317], ["F", "4c", 0.2493, 0.2787, 0.508]], "relaxed_in": "r²SCAN+U (U = 3 eV on Cu and 2.3 eV on Co)", "starting_structure": "a calculated one, made by putting other elements into a structure from the Materials Project or the Crystallography Open Database and relaxing it with the learned potential PET-OMat"}, "values": {"neel_temperature_K": null}, "ground_state": {"method": "r²SCAN+U", "program": "dft", "energy_above_hull_meV_per_atom": 23, "magnetic_order": "antiferromagnetic"}, "notes_on_the_results": {"notes": ["Without a U, this fit gave KCuF₃ five times its measured temperature, so with spins on Cu none of the figures below is given as a value.", "They are fitted to E = −Σ J e·e over pairs of unit vectors, so a positive J favours parallel spins. There are 16 couplings, out to 6.5 Å, which take in those of longer bonds. Of the couplings, 9 are too small to tell from none, and taken as none. The fit misses the energies by 5.3 meV per spin, where those energies span 330 meV per spin. With only 7 of the couplings it misses by 7.8, so the others may be standing in for something else, and the results are rough. The spins are Cu 2.0 and Co 4.0 μB, by the orders' net moments.", "The chief couplings in meV, each with the first atom's number of such neighbours and how their spins lie: Cu–Co −58.0 (2 at 3.75 Å, opposed), −68.1 (4 at 3.78 Å, opposed), −6.3 (2 at 5.34 Å, parallel); Co–Co −37.2 (2 at 3.79 Å, opposed), −37.6 (1 at 3.81 Å, opposed), −9.5 (2 at 5.35 Å, parallel).", "All of one atom's couplings add up to: Cu +376, Co +281 meV. In such a sum each counts as positive where it favours this order. In the model, parallel spins lie 333 meV per spin above this order, with the structure held.", "In the model this order is stable against every small turn, so no spiral, canting or other order lies lower.", "In a classical Monte Carlo (UppASD) it orders at 831 K, against 1220 K in mean field. The Curie–Weiss temperature is −1140 K.", "Magnons, by UppASD's linear spin-wave theory without anisotropy: their band is 376 meV wide, and long waves travel at 46 km/s.", "With the same couplings, quantum spins that all had one S would have mean-field and Curie–Weiss temperatures (S + 1)/S times as large as these classical ones. But the model's moments differ in size, and if the real spins do too, no such factor holds.", "The remaining notes are on the crystal's structure and ground state.", "The crystal's relaxation began in space group P-3m1 with 12 atoms in the primitive cell, and didn't keep that symmetry."]}, "run_times": {"this_property": ["r²SCAN+U single point, 5 runs (24 atoms, 30 k-points, spin-polarised): 36 to 70 s each on 4 vCPUs (AMD EPYC), summing to 4.9 min.", "r²SCAN+U single point, 18 runs (spin-polarised): from 22 s (24 atoms, 30 k-points) to 65 s (48 atoms, 16 k-points) on 16 vCPUs (AMD EPYC), summing to 13 min.", "UppASD, classical Heisenberg Monte Carlo temperature scan with the model's ground state and spin waves (6 spins and 26 couplings per cell, supercells of some thousands of spins): 21 s on 16 vCPUs (AMD EPYC).", "Together these used 3.8 vCPU-hours."]}}